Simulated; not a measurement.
{"formula": "Sr3Al2As4", "space_group": "C2/c", "property": "electric field gradients and quadrupole couplings", "method": {"name": "r²SCAN+rVV10", "program": "dft", "known_error": "In our tests on 74 crystals, 83 quadrupole couplings of various elements lay typically 10% from the measured ones, and within 25% four times in five, though small ones can be far off."}, "notes": ["The gradients are for atoms at rest. Vzz is the tensor's principal value of largest size. A coupling is the size of eQVzz/h, for the isotope's tabulated quadrupole moment Q (Stone, IAEA, INDC(NDS)-0833, 2021). A site's number counts its element's sites in the structure's order.", "The remaining notes are on the crystal's structure and ground state.", "The gap in r²SCAN+rVV10 is typically 20 to 30% too narrow, by our tests."], "structure": {"cell": {"a": 13.5, "b": 10.442, "c": 6.806, "beta": 90.48}, "sites": [["Sr", "4e", 0, 0.0982, 0.25], ["Sr", "8f", 0.1221, 0.3704, 0.5381], ["Al", "8f", 0.205, 0.1234, 0.9189], ["As", "8f", 0.116, 0.3245, 0.0245], ["As", "8f", 0.159, 0.0822, 0.5741]], "relaxed_in": "r²SCAN+rVV10", "starting_structure": "a calculated one from the Materials Project"}, "values": {"sites": {"Sr1": {"Vzz_1e21_V_per_m2": -2.43, "asymmetry": 0.69, "isotope": "87Sr", "quadrupole_coupling_size_MHz": 17.9, "highest_NQR_line_MHz": 2.86}, "Sr2": {"Vzz_1e21_V_per_m2": 3.73, "asymmetry": 0.4, "isotope": "87Sr", "quadrupole_coupling_size_MHz": 27.5, "highest_NQR_line_MHz": 4.53}, "Al": {"Vzz_1e21_V_per_m2": 0.46, "asymmetry": 0.56, "isotope": "27Al", "quadrupole_coupling_size_MHz": 1.63, "highest_NQR_line_MHz": 0.463}, "As1": {"Vzz_1e21_V_per_m2": -6.36, "asymmetry": 0.32, "Vzz_axis": "at 82° to its shortest bond (to Al)", "isotope": "75As", "quadrupole_coupling_size_MHz": 47.8, "highest_NQR_line_MHz": 24.3}, "As2": {"Vzz_1e21_V_per_m2": 8.98, "asymmetry": 0.69, "Vzz_axis": "at 39° to its shortest bond (to Al)", "isotope": "75As", "quadrupole_coupling_size_MHz": 67.5, "highest_NQR_line_MHz": 36.3}}}, "ground_state": {"method": "r²SCAN+rVV10", "program": "dft", "energy_above_hull_meV_per_atom": 0, "magnetic_order": "none"}, "notes_on_the_results": {"notes": ["By Löwdin's projections, As1's p orbital along the axis of Vzz holds 1.45 electrons, and the two across it 1.29 each on average; As2's p orbital along the axis of Vzz holds 1.21 electrons, and the two across it 1.41 each on average. These counts move charge from anions to cations, so they compare only between sites with like neighbours, and to about 0.03 electron. In our tests such counts followed large changes of a gradient, but not always those of about 10%."]}, "run_times": {"this_property": ["r²SCAN+rVV10 single point with electric field gradients (18 atoms, 90 k-points): 16 s on 16 vCPUs (Intel Xeon).", "r²SCAN+rVV10 single point (18 atoms, 90 k-points): 32 s on 16 vCPUs (Intel Xeon).", "Together these used 13 vCPU-minutes."]}}